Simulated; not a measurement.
{"title": "On MgF₂(110), one Mg atom takes 1 dmae in exchange for the surface's halide", "sort": "ligand exchange", "process": "A model of a step in thermal atomic layer etching. Materials and reagents are varied systematically, so this pair needn't be a known or workable etch.", "surface": "MgF₂(110). The reacting atom is one of the top Mg atoms, chosen for its low coordination. It starts with 5 F as neighbours, of which no F is terminal.", "notation": "Each energy is that of its equation's right side less the left, so it's negative where energy is released. What isn't in square brackets is a gas. dmae is 2-dimethylaminoethoxide.", "series": [{"series": "On fluorides and fluorinated surfaces, a metal atom takes 1 dmae in exchange for the surface's halide", "what_changes": "the surface", "here": "MgF₂(110)"}, {"series": "On MgF₂(110), one Mg atom takes 1 of an anionic ligand in exchange for the surface's halide", "what_changes": "the ligand", "here": "dmae"}, {"series": "On MgF₂(110), one Mg atom takes one dmae after another", "what_changes": "their number", "here": 1}], "method": {"slab": "The slab was cut from the crystal, at r²SCAN+rVV10's lattice, as a stoichiometric and nonpolar one whose ending the learned potential PET-MAD chose. Both its sides were relaxed in r²SCAN+rVV10 before its lowest atoms were held. For this record DFT relaxed all but the 40 held atoms of the slab's 144 (Mg₄₈F₉₆), in a periodic cell of 13.02 by 13.78 Å at 62° (1.58 nm²) that is 30 Å high.", "dft": "Plane-wave PAW DFT in our DFT code, with a cutoff of 570 eV (around which the plane waves fade out), the Γ point alone, Gaussian smearing of 0.02 eV and a dipole correction. Each gas is one molecule in a box, at the same cutoff. Structures were converged on r²SCAN+rVV10's own forces, to 0.03 eV/Å unless a doubt says otherwise, by our optimiser, in which a learned potential only chooses the next point. Each energy is then a single point with a search for lower electronic states, magnetic ones included. The values in HSE06-D3(BJ), rev-vdW-DF2, RPBE and ωB97M-V are such single points on r²SCAN+rVV10's structures, and not those methods' own minima or saddles. RPBE has no dispersion term, so can put a state that dispersion binds, as it does a large adsorbed molecule, far too high.", "search": "Each changed surface was searched with the potential PET-MAD-S 1.6, learned from r²SCAN without spin, with D3(BJ) added, in 144 to 528 relaxations from random starts, short hot dynamics, ligands placed anew and hops of anions. Only forms in which every ligand is whole and bonded to the reacting atom, and no other metal atom has moved by over 1.6 Å, were counted. Those counts include a deeper search, from new starts and with more moves of anions, for the surface without its Mg atom and 2 F. The vacancy was also searched without the limit on moves. Molecules' shapes and spins were searched with the learned potential OrbMol-v2. DFT relaxed the lowest one or few of each, and its own lowest is given. A lower form may exist.", "crystal": "The bulk crystal is MgF₂ in the space group P4_2/mnm, relaxed in r²SCAN+rVV10, with a 5×5×7 mesh of k-points."}, "known_errors": ["This sort missed our check against the temperatures at which chlorosilanes and TiCl₄ begin to etch fluoride powders, which tests only an order. Over 17 cases, the energy of an atom's whole removal from one flat face in r²SCAN+rVV10 put 28 of 38 like pairs (74%) in the measured order, where the mark was 75% and chance gives 50%. Those cases rest on seven slabs, and no other ligand or sort of surface was tested.", "A search with twice the effort and another seed led DFT to a form of one of the changed surfaces over 0.1 eV lower in 11 of 46 repeated cases (by up to 1.33 eV). Those repeats were made without any deeper search. On halides, slabs with 1.5 to 2.1 times the atoms changed 12 cases' energies by 0.076 eV on average (2.1% of their mean size), and by at most 0.22. VASP, on the same structures and where it found the same total moments, changed 26 cases' energies by 0.035 eV on average (1.3% of their mean size), and by at most 0.18. A finer k-mesh changed 24 cases' energies by 0.007 eV on average (0.2% of their mean size), and by at most 0.08.", "With two or more ligands on the atom, one search alone can miss a far lower form. ", "Molecules and crystals passed our check of the changes between like cases, against measured or tabulated enthalpies, which include the vibrations that these energies lack. r²SCAN+rVV10's mean errors, with their shares of the enthalpies' mean size, were 0.17 eV (5%) for 19 sublimations of halides, 0.10 eV (9%) for 13 gaseous dimers and adducts, 0.31 eV (33%) for 9 gas reactions that each exchange two to four F for Cl (half of it from InF₃ alone) and 0.33 eV (35%) for 4 reactions that form gaseous acetylacetonates. In the first two groups its values mostly lie above the enthalpies. On r²SCAN+rVV10's structures the four shares were 4, 8, 50 and 52% in HSE06-D3(BJ); 11, 10, 39 and 46% in rev-vdW-DF2; 43, 42, 41 and 53% in RPBE; 4, 5, 35 and 24% in ωB97M-V.", "Energies are electronic ones, extrapolated to no smearing, with no zero-point, thermal or entropy terms and no spin–orbit coupling. They hold for this slab and coverage, and the slab's size wasn't varied for this case.", "These are differences between minima. No barrier was calculated, nor any decomposition of the ligands, and each gas is the one written molecule, though some would condense or form larger ones."], "values": [{"quantity": "energy to take up the last ligand from its acid", "definition": "[the starting surface] + Hdmae → [the surface with 1 dmae on its Mg atom and 1 F fewer] + HF", "eV": {"r²SCAN+rVV10": -0.54, "HSE06-D3(BJ)": -0.6, "rev-vdW-DF2": -0.41, "RPBE": 0.54, "ωB97M-V": -0.61}, "agreement": "The 4 methods with dispersion agree on the sign, and span 0.20 eV, or 37% of r²SCAN+rVV10's value. RPBE, without dispersion, has the opposite sign to r²SCAN+rVV10."}, {"quantity": "energy for the atom to leave with its ligands", "definition": "[the surface with 1 dmae on its Mg atom and 1 F fewer] → [the surface without its Mg atom and 2 F] + MgF(dmae)", "eV": {"r²SCAN+rVV10": 6.57, "HSE06-D3(BJ)": 6.36, "rev-vdW-DF2": 5.73, "RPBE": 3.85, "ωB97M-V": 6.4}, "agreement": "The 4 methods with dispersion agree on the sign, and span 0.84 eV, or 13% of r²SCAN+rVV10's value. RPBE, without dispersion, has the same sign as r²SCAN+rVV10."}, {"quantity": "energy for the atom to leave as its plain halide", "definition": "[the starting surface] → [the surface without its Mg atom and 2 F] + MgF₂", "eV": {"r²SCAN+rVV10": 6.21, "HSE06-D3(BJ)": 5.95, "rev-vdW-DF2": 5.42, "RPBE": 4.37, "ωB97M-V": 5.95}, "agreement": "The 4 methods with dispersion agree on the sign, and span 0.79 eV, or 13% of r²SCAN+rVV10's value. RPBE, without dispersion, has the same sign as r²SCAN+rVV10."}, {"quantity": "energy of the whole removal from this site", "definition": "[the starting surface] + Hdmae → [the surface without its Mg atom and 2 F] + MgF(dmae) + HF", "eV": {"r²SCAN+rVV10": 6.02, "HSE06-D3(BJ)": 5.75, "rev-vdW-DF2": 5.31, "RPBE": 4.39, "ωB97M-V": 5.79}, "agreement": "The 4 methods with dispersion agree on the sign, and span 0.71 eV, or 12% of r²SCAN+rVV10's value. RPBE, without dispersion, has the same sign as r²SCAN+rVV10."}, {"quantity": "energy of the vacancy's healing", "definition": "[the surface without its Mg atom and 2 F] → [the surface without its Mg atom and 2 F, with its other metal atoms free to change sites]", "eV": {"HSE06-D3(BJ)": -0.99, "rev-vdW-DF2": -1.0, "RPBE": -0.99, "ωB97M-V": -1.03}}, {"quantity": "energy of the whole removal from the bulk crystal", "definition": "[one Mg atom's share of the bulk crystal] + Hdmae → MgF(dmae) + HF", "eV": {"r²SCAN+rVV10": 4.19, "HSE06-D3(BJ)": 4.04, "rev-vdW-DF2": 3.71, "RPBE": 3.06, "ωB97M-V": 4.02}, "agreement": "The 4 methods with dispersion agree on the sign, and span 0.48 eV, or 11% of r²SCAN+rVV10's value. RPBE, without dispersion, has the same sign as r²SCAN+rVV10."}], "notes": ["The energies of leaving and removal are to the vacancy at the atom's own site. Adding the energy of healing gives them once its neighbours have moved."], "states": {"about": "All of these are r²SCAN+rVV10's, unless a key names another method. An atom's number is its place in the cell, and a bonded neighbour is any atom within about 1.3 times the sum of the covalent radii. A slab's gap and edges are those of the whole thin slab at its k-points, surface states and underside included, so they aren't the material's own. Where a molecule has no bound empty level, its LUMO is a state of its box. The dipole is the whole cell's, and is positive where its positive end is on top. Numbers differ from state to state. Positions are those of the reacting atom, its ligands and their bonded neighbours, or of the atoms around a vacancy, with the vacuum along +z.", "each": [{"state": "the starting surface", "formula": "Mg₄₈F₉₆", "bonded_neighbours_Å": {"Mg47": "F111 1.91, F96 1.96, F128 1.96, F121 1.96, F118 1.96"}, "bonds_that_tie_it_to_the_surface_Å": {"Mg47": [1.91, 1.96, 1.96, 1.96, 1.96]}, "bader_charges_e": {"Mg47": 1.8}, "gap_eV": {"r²SCAN+rVV10": 6.8, "HSE06-D3(BJ)": 8.13}, "band_edges_from_the_vacuum_eV": {"r²SCAN+rVV10": {"highest_filled": -9.19, "lowest_empty": -2.39}, "HSE06-D3(BJ)": {"highest_filled": -10.33, "lowest_empty": -2.2}}, "dipole_e_Å": 0.01, "positions_Å": "Mg47 3.25 3.04 13.72; F96 2.03 4.55 13.90; F111 3.25 3.04 11.81; F118 4.48 1.52 13.90; F121 4.49 4.55 13.90; F128 2.03 1.52 13.91"}, {"state": "the surface with 1 dmae on its Mg atom and 1 F fewer", "formula": "Mg₄₈C₄H₁₀NOF₉₅", "other_starts_relaxed_by_dft_lie_higher_by_eV": [0.22, 0.22, 0.22], "bonded_neighbours_Å": {"Mg47": "F118 1.99, F121 1.99, F96 2.02, F128 2.02, F111 2.06, N147 2.27"}, "bonds_that_tie_it_to_the_surface_Å": {"Mg47": [1.99, 1.99, 2.02, 2.02, 2.06]}, "ligands'_bonds_to_metal_atoms_Å": ["dmae: O144–Mg34 1.96, O144–Mg36 1.95, N147–Mg47 2.27"], "rise_from_its_starting_place_Å": 0.23, "bader_charges_e": {"Mg47": 1.79, "O144": -1.4, "N147": -1.11, "sum over the ligands": -0.83}, "gap_eV": {"r²SCAN+rVV10": 4.53, "HSE06-D3(BJ)": 5.55}, "band_edges_from_the_vacuum_eV": {"r²SCAN+rVV10": {"highest_filled": -6.24, "lowest_empty": -1.72}, "HSE06-D3(BJ)": {"highest_filled": -7.06, "lowest_empty": -1.51}}, "dipole_e_Å": 0.6, "positions_Å": "Mg34 6.52 1.50 13.89; Mg36 6.52 4.57 13.87; Mg47 3.37 3.04 13.95; F96 2.03 4.55 13.92; F111 3.26 3.03 11.90; F118 4.52 1.42 13.79; F121 4.52 4.64 13.72; F128 2.04 1.51 13.92; O144 6.39 3.05 15.08; C145 6.12 3.05 16.44; C146 4.76 2.45 16.78; N147 3.57 3.13 16.20; C148 2.38 2.47 16.79; C149 3.55 4.54 16.63; H150 6.19 4.07 16.85; H151 6.85 2.45 17.00; H152 4.66 2.44 17.88; H153 4.75 1.41 16.44; H154 1.47 2.91 16.40; H155 2.39 1.41 16.53; H156 2.40 2.56 17.88; H157 2.60 4.99 16.33; H158 3.62 4.62 17.73; H159 4.39 5.09 16.20"}, {"state": "Hdmae", "formula": "C₄H₁₁NO", "bonded_neighbours_Å": {"H1": "O2 0.97"}, "bader_charges_e": {"H1": 0.57, "O2": -1.14, "N5": -1.05}}, {"state": "HF", "formula": "HF", "bonded_neighbours_Å": {"H1": "F2 0.92"}, "bader_charges_e": {"H1": 0.72, "F2": -0.72}}, {"state": "the surface without its Mg atom and 2 F", "formula": "Mg₄₇F₉₄", "other_starts_relaxed_by_dft_lie_higher_by_eV": [0.09, 0.3], "bonded_neighbours_Å": {"F109": "Mg31 1.88, Mg29 1.89", "F94": "Mg47 1.87, Mg22 1.88", "F116": "Mg46 1.85, Mg34 1.88", "F125": "Mg20 1.86, Mg46 1.88", "Mg47": "F94 1.87, F131 1.89, F112 1.94, F97 2.03, F121 2.07", "Mg36": "F130 1.87, F131 1.88, F117 1.92, F119 2.04, F118 2.06", "Mg22": "F94 1.88, F127 1.89, F96 1.94, F126 1.98, F95 2.09", "Mg20": "F125 1.86, F133 1.90, F124 1.94, F126 1.99, F93 2.02"}, "gap_eV": {"r²SCAN+rVV10": 6.23, "HSE06-D3(BJ)": 7.53}, "dipole_e_Å": 0.28, "positions_Å": "Mg20 -0.02 1.34 13.72; Mg22 0.05 4.73 13.71; Mg36 6.48 4.38 13.76; Mg47 3.29 5.99 13.79; F94 1.91 4.73 13.98; F109 3.29 3.06 11.81; F116 4.62 1.34 13.96; F125 1.82 1.34 13.99"}, {"state": "MgF(dmae)", "formula": "MgC₄H₁₀NOF", "bonded_neighbours_Å": {"Mg1": "F2 1.77, O3 1.85, N6 2.15"}, "bader_charges_e": {"Mg1": 1.74, "F2": -0.9, "O3": -1.35, "N6": -1.15}, "homo_lumo_gap_eV": {"r²SCAN+rVV10": 4.89, "HSE06-D3(BJ)": 5.54}, "positions_Å": "Mg1 8.41 8.81 10.13; F2 7.15 9.83 10.84; O3 10.06 7.96 10.08; C4 10.30 7.26 8.92; C5 9.00 6.88 8.20; N6 8.07 8.04 8.15; C7 8.55 9.05 7.20; C8 6.71 7.62 7.79; H9 10.94 7.83 8.22; H10 10.84 6.32 9.11; H11 9.18 6.49 7.19; H12 8.49 6.10 8.78; H13 9.56 9.38 7.48; H14 7.88 9.91 7.21; H15 8.59 8.64 6.18; H16 6.05 8.49 7.82; H17 6.35 6.88 8.50; H18 6.69 7.19 6.78"}, {"state": "MgF₂", "formula": "MgF₂", "bonded_neighbours_Å": {"Mg1": "F3 1.74, F2 1.74"}, "bader_charges_e": {"Mg1": 1.78, "F3": -0.89}}, {"state": "the surface without its Mg atom and 2 F, with its other metal atoms free to change sites", "formula": "Mg₄₇F₉₄", "bonded_neighbours_Å": {"Mg22": "F95 1.91, F110 1.92, F120 1.97, F117 1.98, F127 1.99", "F110": "Mg22 1.92, Mg29 1.98, Mg31 1.99", "F117": "Mg46 1.95, Mg22 1.98, Mg34 2.05", "F95": "Mg22 1.91, Mg47 1.91", "F127": "Mg46 1.99, Mg22 1.99, Mg20 2.01", "F120": "Mg22 1.97, Mg47 1.97, Mg36 1.98", "Mg20": "F94 1.87, F133 1.90, F126 1.96, F93 2.01, F127 2.01", "Mg24": "F97 1.87, F128 1.90, F100 1.96, F99 2.01, F98 2.01"}, "gap_eV": {"r²SCAN+rVV10": 6.66, "HSE06-D3(BJ)": 7.96}, "dipole_e_Å": 0.46}]}, "run_times": ["r²SCAN+rVV10 relaxation in our DFT code, with the learned potential PET-MAD choosing the steps, 9 runs (141 to 159 atoms): 34 to 107 s each on 16 vCPUs (AMD EPYC, Intel Xeon).", "r²SCAN+rVV10 single point in our DFT code, with a search for lower electronic states, 9 runs (141 to 159 atoms): 56 to 284 s each on 16 vCPUs (AMD EPYC, Intel Xeon).", "search for low forms with the learned potential PET-MAD and D3(BJ), 5 runs (141 to 159 atoms): 2,211 to 3,923 s each on 16 vCPUs (AMD EPYC, Intel Xeon).", "search for low forms with the learned potential PET-MAD and D3(BJ) (144 atoms): 3,133 s on 32 vCPUs (AMD EPYC).", "rev-vdW-DF2 single point in our DFT code, with a search for lower electronic states, 4 runs (141 to 159 atoms): 37 to 73 s each on 16 vCPUs (AMD EPYC).", "RPBE single point in our DFT code, with a search for lower electronic states, 4 runs (141 to 159 atoms): 31 to 120 s each on 16 vCPUs (AMD EPYC, Intel Xeon).", "HSE06-D3(BJ) single point in our DFT code, with a search for lower electronic states (144 atoms): 17 s on one H100.", "ωB97M-V single point in our DFT code, with a search for lower electronic states, 3 runs (141 to 144 atoms): 32 to 34 s each on one H200.", "HSE06-D3(BJ) single point in our DFT code, with a search for lower electronic states (159 atoms): 591 s on 16 vCPUs (Intel Xeon).", "ωB97M-V single point in our DFT code, with a search for lower electronic states (159 atoms): 1,737 s on 16 vCPUs (AMD EPYC).", "search for a molecule's low forms with the learned potential OrbMol-v2, 4 runs (2 to 18 atoms): 16 to 43 s each on 8 vCPUs (AMD EPYC).", "r²SCAN+rVV10 relaxation of a molecule in our DFT code, with the learned potential OrbMol-v2 choosing the steps, 4 runs (2 to 18 atoms): 12 to 54 s each on 16 vCPUs (AMD EPYC, Intel Xeon).", "r²SCAN+rVV10 single point of a molecule in our DFT code, with a search for lower electronic states, 4 runs (2 to 18 atoms): 31 to 129 s each on 8 vCPUs (AMD EPYC, Intel Xeon).", "rev-vdW-DF2 single point of a molecule in our DFT code, with a search for lower electronic states, 4 runs (2 to 18 atoms): 17 to 92 s each on 8 vCPUs (AMD EPYC, Intel Xeon).", "RPBE single point of a molecule in our DFT code, with a search for lower electronic states, 4 runs (2 to 18 atoms): 9 to 58 s each on 8 vCPUs (AMD EPYC, Intel Xeon).", "HSE06-D3(BJ) single point of a molecule in our DFT code, with a search for lower electronic states (17 atoms): 17 s on one H200.", "ωB97M-V single point of a molecule in our DFT code, with a search for lower electronic states (17 atoms): 19 s on one H200.", "HSE06-D3(BJ) single point of a molecule in our DFT code, with a search for lower electronic states, 2 runs (2 to 3 atoms): 19 to 21 s each on 8 vCPUs (AMD EPYC).", "ωB97M-V single point of a molecule in our DFT code, with a search for lower electronic states, 2 runs (2 to 3 atoms): 62 to 66 s each on 8 vCPUs (AMD EPYC).", "HSE06-D3(BJ) single point in our DFT code, with a search for lower electronic states, 2 runs (141 atoms): 14 to 17 s each on one H200.", "HSE06-D3(BJ) single point of a molecule in our DFT code, with a search for lower electronic states (18 atoms): 66 s on 16 vCPUs (Intel Xeon).", "ωB97M-V single point of a molecule in our DFT code, with a search for lower electronic states (18 atoms): 103 s on 16 vCPUs (AMD EPYC).", "r²SCAN+rVV10 single point of the bulk crystal in our DFT code, with a search for lower electronic states (6 atoms): 4 s on 16 vCPUs (AMD EPYC).", "rev-vdW-DF2 single point of the bulk crystal in our DFT code, with a search for lower electronic states (6 atoms): 4 s on 16 vCPUs (AMD EPYC).", "RPBE single point of the bulk crystal in our DFT code, with a search for lower electronic states (6 atoms): 3 s on 16 vCPUs (AMD EPYC).", "HSE06-D3(BJ) single point of the bulk crystal in our DFT code, with a search for lower electronic states (6 atoms): 53 s on 16 vCPUs (AMD EPYC).", "ωB97M-V single point of the bulk crystal in our DFT code, with a search for lower electronic states (6 atoms): 18 s on one H200."]}